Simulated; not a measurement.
{"material": "amorphous P₂Sn₂O₉ on 4H-SiC", "family": "amorphous insulators on GaN and silicon carbide", "design": {"channel": "4H-SiC", "host": "Sn", "guest": "P", "share": 0.5, "nitrogen": 0}, "what": "one periodic stack of amorphous P₂Sn₂O₉ and 4H-SiC(0001), with two interfaces", "formula": "Sn16C120H24O84P16Si120", "method": "Quenched from the melt with the learned potential PET-MAD, and partly relaxed in r²SCAN with the channel's inner planes held. The barriers use this stack's line-up, HSE06 edges for the channel, and dielectric-dependent PBE0 edges for the vibrating glass. The channel is two mirrored halves, whose backs are capped with hydrogen and face each other across a gap.", "check_against_measurements": {"summary": "Barriers for holes were compared with 18 photoemission values from three groups, mostly of simple oxides on GaN. A change of insulator within one group's values was 0.63 eV off, against 1.03 eV for predicting no change, but among the metal oxides alone it was hardly better than predicting no change. Barriers for electrons failed the same check (1.6 eV off, no better than no change), and oxynitrides, the interface's own dipole and the other properties are unchecked.", "properties": {"barrier for holes": {"bar": "missed, with an error in a change of 0.63 eV, where 0.5 was allowed and predicting no change gives 1.03", "least_change_taken_as_resolved": "0.65 eV"}}, "failed": {"barrier for electrons": "an error in a change of 1.63 eV, against a bar of 0.50 and 1.60 for predicting no change"}}, "known_limit": "Against 12 measured cases on GaN and SiC, ten of this method's conduction edges were within about 0.8 eV, as often high as low. MgO's was about 3 eV too low, and that of an oxide of Al and Ti 1.5 eV too high. So a change in the barrier for electrons between insulators was no better than predicting none.", "caveats": ["By our own rule, a cell is partly crystallised if its cations' strongest Bragg peak is over half a perfect crystal's. Glassy ones have 0.15 to 0.4 of it, and some lie between.", "The hybrid's gaps of these glasses can miss those of real films by about 2 eV either way. Silica's is 9.9 eV against a measured 8.9 (Afanas'ev and Stesmans, 2000), and MgO's barriers on GaN are 2.3 eV for holes and 0.1 for electrons, against a measured 1.2 and 2.8 (Supardan and colleagues, 2019)."], "quench_ps": 13.8, "partly_crystallised": false, "strongest_bragg_peak_of_the_cations": 0.229, "barriers_ev": {"electrons": -0.029, "holes": 2.971}, "r2scan_gap_at_one_k_point_ev": 1.382, "largest_force_left_ev_angstrom": 0.632, "structure_from_learned_potential": {"lattice_angstrom": [[9.228, 5.328, 0.0], [-9.228, 5.328, 0.0], [0.0, 0.0, 46.683]], "sites_fractional": [["Si", 0.995, 0.4981, 0.5855], ["Si", 0.1676, 0.8319, 0.5871], ["Si", 0.9973, 0.0056, 0.5889], ["Si", 0.1682, 0.335, 0.5884], ["Si", 0.3335, 0.6648, 0.5837], ["Si", 0.3312, 0.1734, 0.5901], ["Si", 0.5001, 0.5008, 0.5877], ["Si", 0.6716, 0.8352, 0.5879], ["Si", 0.4957, 0.9948, 0.5877], ["Si", 0.6676, 0.3369, 0.586], ["Si", 0.8318, 0.663, 0.5867], ["Si", 0.8253, 0.1613, 0.5863], ["C", 0.1644, 0.6653, 0.5726], ["C", 0.3319, 0.002, 0.5751], ["C", 0.1657, 0.1678, 0.574], ["C", 0.3335, 0.4997, 0.5727], ["C", 0.5018, 0.8339, 0.5731], ["C", 0.4994, 0.3336, 0.5738], ["C", 0.6676, 0.6666, 0.5738], ["C", 0.8331, 0.0001, 0.5722], ["C", 0.6593, 0.1651, 0.5736], ["C", 0.8322, 0.5, 0.5713], ["C", 0.0005, 0.8345, 0.5756], ["C", 0.998, 0.3318, 0.5743], ["Si", 0.1658, 0.6664, 0.5326], ["Si", 0.3332, 0.0012, 0.534], ["Si", 0.1664, 0.1669, 0.5339], ["Si", 0.3334, 0.4994, 0.533], ["Si", 0.5012, 0.8341, 0.533], ["Si", 0.4995, 0.3331, 0.5336], ["Si", 0.6668, 0.6665, 0.5335], ["Si", 0.8337, 1.0, 0.5331], ["Si", 0.6645, 0.1658, 0.5333], ["Si", 0.8328, 0.4999, 0.5322], ["Si", 0.0002, 0.834, 0.534], ["Si", 0.9999, 0.3326, 0.5336], ["C", 0.1667, 0.5, 0.5197], ["C", 0.3333, 0.8333, 0.5197], ["C", 0.1667, 1.0, 0.5197], ["C", 0.3333, 0.3333, 0.5197], ["C", 0.5, 0.6667, 0.5197], ["C", 0.5, 0.1667, 0.5197], ["C", 0.6667, 0.5, 0.5197], ["C", 0.8333, 0.8333, 0.5197], ["C", 0.6667, 1.0, 0.5197], ["C", 0.8333, 0.3333, 0.5197], ["C", 0.0, 0.6667, 0.5197], ["C", 0.0, 0.1667, 0.5197], ["Si", 0.1667, 0.5, 0.4792], ["Si", 0.3333, 0.8333, 0.4792], ["Si", 0.1667, 1.0, 0.4792], ["Si", 0.3333, 0.3333, 0.4792], ["Si", 0.5, 0.6667, 0.4792], ["Si", 0.5, 0.1667, 0.4792], ["Si", 0.6667, 0.5, 0.4792], ["Si", 0.8333, 0.8333, 0.4792], ["Si", 0.6667, 1.0, 0.4792], ["Si", 0.8333, 0.3333, 0.4792], ["Si", 0.0, 0.6667, 0.4792], ["Si", 0.0, 0.1667, 0.4792], ["C", 0.1667, 0.6667, 0.4657], ["C", 0.3333, 0.0, 0.4657], ["C", 0.1667, 0.1667, 0.4657], ["C", 0.3333, 0.5, 0.4657], ["C", 0.5, 0.8333, 0.4657], ["C", 0.5, 0.3333, 0.4657], ["C", 0.6667, 0.6667, 0.4657], ["C", 0.8333, 0.0, 0.4657], ["C", 0.6667, 0.1667, 0.4657], ["C", 0.8333, 0.5, 0.4657], ["C", 0.0, 0.8333, 0.4657], ["C", 0.0, 0.3333, 0.4657], ["Si", 0.1667, 0.6667, 0.4252], ["Si", 0.3333, 0.0, 0.4252], ["Si", 0.1667, 0.1667, 0.4252], ["Si", 0.3333, 0.5, 0.4252], ["Si", 0.5, 0.8333, 0.4252], ["Si", 0.5, 0.3333, 0.4252], ["Si", 0.6667, 0.6667, 0.4252], ["Si", 0.8333, 0.0, 0.4252], ["Si", 0.6667, 0.1667, 0.4252], ["Si", 0.8333, 0.5, 0.4252], ["Si", 0.0, 0.8333, 0.4252], ["Si", 0.0, 0.3333, 0.4252], ["C", 1.0, 0.5, 0.4119], ["C", 0.1667, 0.8333, 0.4119], ["C", 0.0, 0.0, 0.4119], ["C", 0.1667, 0.3333, 0.4119], ["C", 0.3333, 0.6667, 0.4119], ["C", 0.3333, 0.1667, 0.4119], ["C", 0.5, 0.5, 0.4119], ["C", 0.6667, 0.8333, 0.4119], ["C", 0.5, 1.0, 0.4119], ["C", 0.6667, 0.3333, 0.4119], ["C", 0.8333, 0.6667, 0.4119], ["C", 0.8333, 0.1667, 0.4119], ["Si", 1.0, 0.5, 0.3713], ["Si", 0.1667, 0.8333, 0.3713], ["Si", 0.0, 0.0, 0.3713], ["Si", 0.1667, 0.3333, 0.3713], ["Si", 0.3333, 0.6667, 0.3713], ["Si", 0.3333, 0.1667, 0.3713], ["Si", 0.5, 0.5, 0.3713], ["Si", 0.6667, 0.8333, 0.3713], ["Si", 0.5, 1.0, 0.3713], ["Si", 0.6667, 0.3333, 0.3713], ["Si", 0.8333, 0.6667, 0.3713], ["Si", 0.8333, 0.1667, 0.3713], ["C", 0.1667, 0.6667, 0.3578], ["C", 0.3333, 0.0, 0.3578], ["C", 0.1667, 0.1667, 0.3578], ["C", 0.3333, 0.5, 0.3578], ["C", 0.5, 0.8333, 0.3578], ["C", 0.5, 0.3333, 0.3578], ["C", 0.6667, 0.6667, 0.3578], ["C", 0.8333, 0.0, 0.3578], ["C", 0.6667, 0.1667, 0.3578], ["C", 0.8333, 0.5, 0.3578], ["C", 0.0, 0.8333, 0.3578], ["C", 0.0, 0.3333, 0.3578], ["H", 0.1667, 0.6667, 0.3349], ["H", 0.3333, 0.0, 0.3349], ["H", 0.1667, 0.1667, 0.3349], ["H", 0.3333, 0.5, 0.3349], ["H", 0.5, 0.8333, 0.3349], ["H", 0.5, 0.3333, 0.3349], ["H", 0.6667, 0.6667, 0.3349], ["H", 0.8333, 0.0, 0.3349], ["H", 0.6667, 0.1667, 0.3349], ["H", 0.8333, 0.5, 0.3349], ["H", 0.0, 0.8333, 0.3349], ["H", 0.0, 0.3333, 0.3349], ["Si", 0.0037, 0.5039, 0.0014], ["Si", 0.1676, 0.8356, 0.9979], ["Si", 0.0006, 0.0046, 0.9987], ["Si", 0.1662, 0.3374, 0.0003], ["Si", 0.335, 0.6768, 0.9989], ["Si", 0.3316, 0.1718, 0.9993], ["Si", 0.5022, 0.5076, 0.9989], ["Si", 0.6694, 0.8368, 0.9996], ["Si", 0.5109, 0.0127, 0.0], ["Si", 0.6638, 0.3374, 0.0016], ["Si", 0.8326, 0.6736, 0.998], ["Si", 0.8384, 0.1698, 0.0016], ["C", 0.1681, 0.6722, 0.0139], ["C", 0.3372, 0.0045, 0.0116], ["C", 0.1657, 0.1697, 0.0136], ["C", 0.334, 0.5065, 0.0124], ["C", 0.5046, 0.8416, 0.0126], ["C", 0.4985, 0.338, 0.0136], ["C", 0.6674, 0.6713, 0.0137], ["C", 0.8346, 0.0016, 0.0138], ["C", 0.6726, 0.175, 0.0145], ["C", 0.8336, 0.5047, 0.0123], ["C", 0.0024, 0.8383, 0.0121], ["C", 0.0013, 0.3369, 0.0146], ["Si", 0.1672, 0.668, 0.0538], ["Si", 0.3338, 0.0004, 0.053], ["Si", 0.1663, 0.1668, 0.0537], ["Si", 0.3336, 0.5013, 0.0532], ["Si", 0.5008, 0.8347, 0.0534], ["Si", 0.4993, 0.3343, 0.0538], ["Si", 0.6669, 0.6675, 0.0536], ["Si", 0.8337, 0.9996, 0.054], ["Si", 0.6676, 0.168, 0.0545], ["Si", 0.8332, 0.5012, 0.0535], ["Si", 0.0004, 0.8343, 0.053], ["Si", 0.0004, 0.3338, 0.0544], ["C", 0.1667, 0.5, 0.0673], ["C", 0.3333, 0.8333, 0.0673], ["C", 0.1667, 1.0, 0.0673], ["C", 0.3333, 0.3333, 0.0673], ["C", 0.5, 0.6667, 0.0673], ["C", 0.5, 0.1667, 0.0673], ["C", 0.6667, 0.5, 0.0673], ["C", 0.8333, 0.8333, 0.0673], ["C", 0.6667, 1.0, 0.0673], ["C", 0.8333, 0.3333, 0.0673], ["C", 0.0, 0.6667, 0.0673], ["C", 0.0, 0.1667, 0.0673], ["Si", 0.1667, 0.5, 0.1079], ["Si", 0.3333, 0.8333, 0.1079], ["Si", 0.1667, 1.0, 0.1079], ["Si", 0.3333, 0.3333, 0.1079], ["Si", 0.5, 0.6667, 0.1079], ["Si", 0.5, 0.1667, 0.1079], ["Si", 0.6667, 0.5, 0.1079], ["Si", 0.8333, 0.8333, 0.1079], ["Si", 0.6667, 1.0, 0.1079], ["Si", 0.8333, 0.3333, 0.1079], ["Si", 0.0, 0.6667, 0.1079], ["Si", 0.0, 0.1667, 0.1079], ["C", 0.1667, 0.6667, 0.1214], ["C", 0.3333, 0.0, 0.1214], ["C", 0.1667, 0.1667, 0.1214], ["C", 0.3333, 0.5, 0.1214], ["C", 0.5, 0.8333, 0.1214], ["C", 0.5, 0.3333, 0.1214], ["C", 0.6667, 0.6667, 0.1214], ["C", 0.8333, 0.0, 0.1214], ["C", 0.6667, 0.1667, 0.1214], ["C", 0.8333, 0.5, 0.1214], ["C", 0.0, 0.8333, 0.1214], ["C", 0.0, 0.3333, 0.1214], ["Si", 0.1667, 0.6667, 0.1618], ["Si", 0.3333, 0.0, 0.1618], ["Si", 0.1667, 0.1667, 0.1618], ["Si", 0.3333, 0.5, 0.1618], ["Si", 0.5, 0.8333, 0.1618], ["Si", 0.5, 0.3333, 0.1618], ["Si", 0.6667, 0.6667, 0.1618], ["Si", 0.8333, 0.0, 0.1618], ["Si", 0.6667, 0.1667, 0.1618], ["Si", 0.8333, 0.5, 0.1618], ["Si", 0.0, 0.8333, 0.1618], ["Si", 0.0, 0.3333, 0.1618], ["C", 1.0, 0.5, 0.1752], ["C", 0.1667, 0.8333, 0.1752], ["C", 0.0, 0.0, 0.1752], ["C", 0.1667, 0.3333, 0.1752], ["C", 0.3333, 0.6667, 0.1752], ["C", 0.3333, 0.1667, 0.1752], ["C", 0.5, 0.5, 0.1752], ["C", 0.6667, 0.8333, 0.1752], ["C", 0.5, 1.0, 0.1752], ["C", 0.6667, 0.3333, 0.1752], ["C", 0.8333, 0.6667, 0.1752], ["C", 0.8333, 0.1667, 0.1752], ["Si", 1.0, 0.5, 0.2157], ["Si", 0.1667, 0.8333, 0.2157], ["Si", 0.0, 0.0, 0.2157], ["Si", 0.1667, 0.3333, 0.2157], ["Si", 0.3333, 0.6667, 0.2157], ["Si", 0.3333, 0.1667, 0.2157], ["Si", 0.5, 0.5, 0.2157], ["Si", 0.6667, 0.8333, 0.2157], ["Si", 0.5, 1.0, 0.2157], ["Si", 0.6667, 0.3333, 0.2157], ["Si", 0.8333, 0.6667, 0.2157], ["Si", 0.8333, 0.1667, 0.2157], ["C", 0.1667, 0.6667, 0.2293], ["C", 0.3333, 0.0, 0.2293], ["C", 0.1667, 0.1667, 0.2293], ["C", 0.3333, 0.5, 0.2293], ["C", 0.5, 0.8333, 0.2293], ["C", 0.5, 0.3333, 0.2293], ["C", 0.6667, 0.6667, 0.2293], ["C", 0.8333, 0.0, 0.2293], ["C", 0.6667, 0.1667, 0.2293], ["C", 0.8333, 0.5, 0.2293], ["C", 0.0, 0.8333, 0.2293], ["C", 0.0, 0.3333, 0.2293], ["H", 0.1667, 0.6667, 0.2522], ["H", 0.3333, 0.0, 0.2522], ["H", 0.1667, 0.1667, 0.2522], ["H", 0.3333, 0.5, 0.2522], ["H", 0.5, 0.8333, 0.2522], ["H", 0.5, 0.3333, 0.2522], ["H", 0.6667, 0.6667, 0.2522], ["H", 0.8333, 0.0, 0.2522], ["H", 0.6667, 0.1667, 0.2522], ["H", 0.8333, 0.5, 0.2522], ["H", 0.0, 0.8333, 0.2522], ["H", 0.0, 0.3333, 0.2522], ["Sn", 0.2009, 0.7048, 0.9367], ["O", 0.7521, 0.004, 0.8589], ["O", 0.504, 0.1357, 0.9218], ["O", 0.2689, 0.0364, 0.7513], ["P", 0.724, 0.9292, 0.7001], ["Sn", 0.1754, 0.1831, 0.9397], ["O", 0.899, 0.5112, 0.8128], ["O", 0.5584, 0.0561, 0.9649], ["O", 0.6222, 0.1891, 0.6849], ["O", 0.4988, 0.5001, 0.6216], ["O", 0.1138, 0.5509, 0.8409], ["O", 0.8593, 0.0813, 0.7937], ["O", 0.2334, 0.3005, 0.7473], ["O", 0.8419, 0.4992, 0.6662], ["P", 0.5, 0.9967, 0.9044], ["O", 0.5257, 0.0556, 0.874], ["O", 0.2757, 0.4774, 0.8758], ["O", 0.4503, 0.5306, 0.77], ["O", 0.3306, 0.1913, 0.6241], ["Sn", 0.7436, 0.1071, 0.8242], ["O", 0.1479, 0.3259, 0.9654], ["O", 0.4824, 0.6208, 0.911], ["O", 0.6305, 0.2145, 0.8201], ["O", 0.5094, 0.3504, 0.6695], ["O", 0.5233, 0.5879, 0.8433], ["O", 0.4574, 0.3159, 0.851], ["O", 0.7326, 0.8462, 0.768], ["P", 0.8362, 0.4991, 0.6353], ["O", 0.8039, 0.6746, 0.8607], ["P", 0.6243, 0.198, 0.9456], ["Sn", 0.6396, 0.6588, 0.7472], ["O", 0.6523, 0.7757, 0.7127], ["O", 0.7697, 0.5913, 0.7602], ["O", 0.3427, 0.706, 0.9649], ["O", 0.7644, 0.2631, 0.9283], ["O", 0.1832, 0.046, 0.9125], ["P", 0.0513, 0.3261, 0.683], ["O", 0.2173, 0.5152, 0.9245], ["O", 0.3521, 0.8648, 0.9101], ["O", 0.9747, 0.3154, 0.7117], ["O", 0.7839, 0.1365, 0.6191], ["O", 0.6372, 0.3188, 0.9655], ["O", 0.9396, 0.235, 0.661], ["P", 0.3303, 0.4929, 0.9064], ["P", 0.9509, 0.4516, 0.8374], ["O", 0.3215, 0.3962, 0.8188], ["O", 0.4804, 0.4778, 0.7221], ["P", 0.4181, 0.842, 0.8184], ["O", 0.3212, 0.1738, 0.9649], ["O", 0.192, 0.817, 0.6228], ["O", 0.744, 0.0417, 0.7231], ["O", 0.31, 0.7665, 0.6655], ["O", 0.8235, 0.6795, 0.9639], ["O", 0.6428, 0.9395, 0.6738], ["Sn", 0.8246, 0.0171, 0.6462], ["O", 0.3175, 0.3493, 0.9155], ["Sn", 0.3431, 0.3662, 0.6492], ["Sn", 0.7346, 0.4284, 0.7853], ["Sn", 0.0907, 0.0668, 0.737], ["O", 0.354, 0.9447, 0.8176], ["O", 0.7833, 0.836, 0.9114], ["O", 0.0122, 0.9924, 0.8711], ["O", 0.0031, 0.9737, 0.7766], ["O", 0.973, 0.5024, 0.6203], ["O", 0.9968, 0.0176, 0.9631], ["O", 0.3878, 0.5682, 0.6665], ["O", 0.9889, 0.1855, 0.9192], ["O", 0.8361, 0.6363, 0.6215], ["O", 0.334, 0.7004, 0.8011], ["Sn", 0.8116, 0.0013, 0.9363], ["P", 0.1282, 0.9655, 0.884], ["O", 0.9867, 0.0148, 0.6229], ["Sn", 0.8831, 0.6052, 0.8907], ["P", 0.3931, 0.4018, 0.7491], ["Sn", 0.8037, 0.8542, 0.8608], ["O", 0.5397, 0.1151, 0.7459], ["O", 0.8071, 0.3219, 0.7629], ["P", 0.3252, 0.8063, 0.634], ["O", 0.848, 0.1674, 0.9666], ["O", 0.8702, 0.4468, 0.8652], ["P", 0.2933, 0.6127, 0.6829], ["O", 0.5738, 0.9271, 0.8073], ["O", 0.6999, 0.3643, 0.6208], ["O", 0.8714, 0.9624, 0.6858], ["O", 0.1628, 0.8285, 0.963], ["O", 0.5083, 0.5169, 0.9646], ["O", 0.4101, 0.1865, 0.7102], ["O", 0.4598, 0.9498, 0.6236], ["Sn", 0.6592, 0.6462, 0.9361], ["O", 0.6245, 0.9796, 0.9151], ["O", 0.6741, 0.3881, 0.7151], ["Sn", 0.9905, 0.3632, 0.936], ["Sn", 0.4425, 0.1242, 0.8427], ["O", 0.6778, 0.8395, 0.9641], ["P", 0.477, 0.4388, 0.83], ["Sn", 0.3122, 0.5692, 0.8369], ["O", 0.1797, 0.2951, 0.6829], ["Sn", 0.7528, 0.2376, 0.7239], ["O", 0.1845, 0.352, 0.6223], ["O", 0.3271, 0.6779, 0.6189], ["O", 0.023, 0.5064, 0.9668], ["O", 0.017, 0.5583, 0.9152], ["O", 0.5847, 0.45, 0.8072], ["O", 0.0732, 0.804, 0.891], ["P", 0.5623, 0.2896, 0.6928], ["O", 0.2521, 0.0217, 0.8626], ["O", 0.4616, 0.2968, 0.7594], ["O", 0.1286, 0.4971, 0.6742], ["O", 0.83, 0.8526, 0.8173], ["P", 0.8561, 0.9357, 0.7895], ["O", 0.7093, 0.5202, 0.9142], ["O", 0.3173, 0.656, 0.7127], ["P", 0.4195, 0.1473, 0.7428], ["O", 0.4107, 0.7828, 0.8494], ["O", 0.9233, 0.2986, 0.8313], ["O", 0.6836, 0.8403, 0.6217]]}, "structure_after_r2scan": {"lattice_angstrom": [[9.228, 5.328, 0.0], [-9.228, 5.328, 0.0], [0.0, 0.0, 46.683]], "sites_fractional": [["Si", 0.9959, 0.496, 0.5854], ["Si", 0.1674, 0.8281, 0.5872], ["Si", 0.9984, 0.0014, 0.5886], ["Si", 0.1692, 0.3315, 0.5884], ["Si", 0.3328, 0.6606, 0.583], ["Si", 0.3341, 0.1698, 0.589], ["Si", 0.5042, 0.5028, 0.5857], ["Si", 0.6697, 0.8326, 0.5869], ["Si", 0.4945, 0.9897, 0.5881], ["Si", 0.6682, 0.3345, 0.5857], ["Si", 0.8327, 0.661, 0.5865], ["Si", 0.8272, 0.1622, 0.5861], ["C", 0.1645, 0.6629, 0.5726], ["C", 0.3322, 0.9987, 0.5756], ["C", 0.1665, 0.1645, 0.5744], ["C", 0.3334, 0.4962, 0.5726], ["C", 0.5006, 0.8307, 0.573], ["C", 0.5005, 0.3325, 0.5736], ["C", 0.6707, 0.6676, 0.5732], ["C", 0.834, 0.9993, 0.5728], ["C", 0.6591, 0.1617, 0.5742], ["C", 0.8331, 0.4981, 0.5714], ["C", 0.0011, 0.8321, 0.5759], ["C", 0.9998, 0.3305, 0.5746], ["Si", 0.1655, 0.6659, 0.5325], ["Si", 0.3334, 0.0004, 0.5338], ["Si", 0.1664, 0.1663, 0.5338], ["Si", 0.333, 0.4987, 0.5326], ["Si", 0.501, 0.8338, 0.5328], ["Si", 0.4999, 0.3329, 0.5332], ["Si", 0.6677, 0.667, 0.533], ["Si", 0.834, 1.0, 0.5331], ["Si", 0.6641, 0.165, 0.5332], ["Si", 0.8329, 0.4997, 0.5321], ["Si", 0.0004, 0.8335, 0.5338], ["Si", 0.0004, 0.3325, 0.5335], ["C", 0.1667, 0.5, 0.5197], ["C", 0.3333, 0.8333, 0.5197], ["C", 0.1667, 1.0, 0.5197], ["C", 0.3333, 0.3333, 0.5197], ["C", 0.5, 0.6667, 0.5197], ["C", 0.5, 0.1667, 0.5197], ["C", 0.6667, 0.5, 0.5197], ["C", 0.8333, 0.8333, 0.5197], ["C", 0.6667, 1.0, 0.5197], ["C", 0.8333, 0.3333, 0.5197], ["C", 0.0, 0.6667, 0.5197], ["C", 0.0, 0.1667, 0.5197], ["Si", 0.1667, 0.5, 0.4792], ["Si", 0.3333, 0.8333, 0.4792], ["Si", 0.1667, 1.0, 0.4792], ["Si", 0.3333, 0.3333, 0.4792], ["Si", 0.5, 0.6667, 0.4792], ["Si", 0.5, 0.1667, 0.4792], ["Si", 0.6667, 0.5, 0.4792], ["Si", 0.8333, 0.8333, 0.4792], ["Si", 0.6667, 1.0, 0.4792], ["Si", 0.8333, 0.3333, 0.4792], ["Si", 0.0, 0.6667, 0.4792], ["Si", 0.0, 0.1667, 0.4792], ["C", 0.1667, 0.6667, 0.4657], ["C", 0.3333, 0.0, 0.4657], ["C", 0.1667, 0.1667, 0.4657], ["C", 0.3333, 0.5, 0.4657], ["C", 0.5, 0.8333, 0.4657], ["C", 0.5, 0.3333, 0.4657], ["C", 0.6667, 0.6667, 0.4657], ["C", 0.8333, 0.0, 0.4657], ["C", 0.6667, 0.1667, 0.4657], ["C", 0.8333, 0.5, 0.4657], ["C", 0.0, 0.8333, 0.4657], ["C", 0.0, 0.3333, 0.4657], ["Si", 0.1667, 0.6667, 0.4252], ["Si", 0.3333, 0.0, 0.4252], ["Si", 0.1667, 0.1667, 0.4252], ["Si", 0.3333, 0.5, 0.4252], ["Si", 0.5, 0.8333, 0.4252], ["Si", 0.5, 0.3333, 0.4252], ["Si", 0.6667, 0.6667, 0.4252], ["Si", 0.8333, 0.0, 0.4252], ["Si", 0.6667, 0.1667, 0.4252], ["Si", 0.8333, 0.5, 0.4252], ["Si", 0.0, 0.8333, 0.4252], ["Si", 0.0, 0.3333, 0.4252], ["C", 1.0, 0.5, 0.4119], ["C", 0.1667, 0.8333, 0.4119], ["C", 0.0, 0.0, 0.4119], ["C", 0.1667, 0.3333, 0.4119], ["C", 0.3333, 0.6667, 0.4119], ["C", 0.3333, 0.1667, 0.4119], ["C", 0.5, 0.5, 0.4119], ["C", 0.6667, 0.8333, 0.4119], ["C", 0.5, 1.0, 0.4119], ["C", 0.6667, 0.3333, 0.4119], ["C", 0.8333, 0.6667, 0.4119], ["C", 0.8333, 0.1667, 0.4119], ["Si", 1.0, 0.5, 0.3713], ["Si", 0.1667, 0.8333, 0.3713], ["Si", 0.0, 0.0, 0.3713], ["Si", 0.1667, 0.3333, 0.3713], ["Si", 0.3333, 0.6667, 0.3713], ["Si", 0.3333, 0.1667, 0.3713], ["Si", 0.5, 0.5, 0.3713], ["Si", 0.6667, 0.8333, 0.3713], ["Si", 0.5, 1.0, 0.3713], ["Si", 0.6667, 0.3333, 0.3713], ["Si", 0.8333, 0.6667, 0.3713], ["Si", 0.8333, 0.1667, 0.3713], ["C", 0.1667, 0.6667, 0.3578], ["C", 0.3333, 0.0, 0.3578], ["C", 0.1667, 0.1667, 0.3578], ["C", 0.3333, 0.5, 0.3578], ["C", 0.5, 0.8333, 0.3578], ["C", 0.5, 0.3333, 0.3578], ["C", 0.6667, 0.6667, 0.3578], ["C", 0.8333, 0.0, 0.3578], ["C", 0.6667, 0.1667, 0.3578], ["C", 0.8333, 0.5, 0.3578], ["C", 0.0, 0.8333, 0.3578], ["C", 0.0, 0.3333, 0.3578], ["H", 0.1667, 0.6667, 0.3349], ["H", 0.3333, 0.0, 0.3349], ["H", 0.1667, 0.1667, 0.3349], ["H", 0.3333, 0.5, 0.3349], ["H", 0.5, 0.8333, 0.3349], ["H", 0.5, 0.3333, 0.3349], ["H", 0.6667, 0.6667, 0.3349], ["H", 0.8333, 0.0, 0.3349], ["H", 0.6667, 0.1667, 0.3349], ["H", 0.8333, 0.5, 0.3349], ["H", 0.0, 0.8333, 0.3349], ["H", 0.0, 0.3333, 0.3349], ["Si", 0.0035, 0.501, 0.0017], ["Si", 0.1666, 0.8316, 0.9982], ["Si", 0.0001, 0.0007, 0.9994], ["Si", 0.1657, 0.3339, 0.0007], ["Si", 0.3342, 0.6727, 0.9993], ["Si", 0.3318, 0.1684, 0.9999], ["Si", 0.5014, 0.5036, 0.9994], ["Si", 0.6683, 0.8327, 0.0], ["Si", 0.5095, 0.0083, 0.0004], ["Si", 0.6629, 0.3333, 0.0015], ["Si", 0.8317, 0.669, 0.9982], ["Si", 0.8374, 0.1667, 0.0019], ["C", 0.1675, 0.669, 0.0141], ["C", 0.3364, 0.0011, 0.0118], ["C", 0.1655, 0.1667, 0.0137], ["C", 0.3334, 0.5029, 0.0125], ["C", 0.5039, 0.8379, 0.0127], ["C", 0.4986, 0.335, 0.0136], ["C", 0.667, 0.6678, 0.0138], ["C", 0.8339, 0.9986, 0.0138], ["C", 0.6718, 0.1717, 0.0146], ["C", 0.8331, 0.501, 0.0122], ["C", 0.0013, 0.8346, 0.0121], ["C", 0.0008, 0.334, 0.0147], ["Si", 0.167, 0.6674, 0.0539], ["Si", 0.3337, 0.9996, 0.0532], ["Si", 0.1662, 0.1663, 0.0539], ["Si", 0.3333, 0.5006, 0.0533], ["Si", 0.5006, 0.834, 0.0536], ["Si", 0.4995, 0.3338, 0.0539], ["Si", 0.6668, 0.6669, 0.0537], ["Si", 0.8334, 0.9991, 0.054], ["Si", 0.6676, 0.1676, 0.0545], ["Si", 0.833, 0.5004, 0.0535], ["Si", 0.0002, 0.8335, 0.0531], ["Si", 0.0002, 0.3334, 0.0545], ["C", 0.1667, 0.5, 0.0673], ["C", 0.3333, 0.8333, 0.0673], ["C", 0.1667, 1.0, 0.0673], ["C", 0.3333, 0.3333, 0.0673], ["C", 0.5, 0.6667, 0.0673], ["C", 0.5, 0.1667, 0.0673], ["C", 0.6667, 0.5, 0.0673], ["C", 0.8333, 0.8333, 0.0673], ["C", 0.6667, 1.0, 0.0673], ["C", 0.8333, 0.3333, 0.0673], ["C", 0.0, 0.6667, 0.0673], ["C", 0.0, 0.1667, 0.0673], ["Si", 0.1667, 0.5, 0.1079], ["Si", 0.3333, 0.8333, 0.1079], ["Si", 0.1667, 1.0, 0.1079], ["Si", 0.3333, 0.3333, 0.1079], ["Si", 0.5, 0.6667, 0.1079], ["Si", 0.5, 0.1667, 0.1079], ["Si", 0.6667, 0.5, 0.1079], ["Si", 0.8333, 0.8333, 0.1079], ["Si", 0.6667, 1.0, 0.1079], ["Si", 0.8333, 0.3333, 0.1079], ["Si", 0.0, 0.6667, 0.1079], ["Si", 0.0, 0.1667, 0.1079], ["C", 0.1667, 0.6667, 0.1214], ["C", 0.3333, 0.0, 0.1214], ["C", 0.1667, 0.1667, 0.1214], ["C", 0.3333, 0.5, 0.1214], ["C", 0.5, 0.8333, 0.1214], ["C", 0.5, 0.3333, 0.1214], ["C", 0.6667, 0.6667, 0.1214], ["C", 0.8333, 0.0, 0.1214], ["C", 0.6667, 0.1667, 0.1214], ["C", 0.8333, 0.5, 0.1214], ["C", 0.0, 0.8333, 0.1214], ["C", 0.0, 0.3333, 0.1214], ["Si", 0.1667, 0.6667, 0.1618], ["Si", 0.3333, 0.0, 0.1618], ["Si", 0.1667, 0.1667, 0.1618], ["Si", 0.3333, 0.5, 0.1618], ["Si", 0.5, 0.8333, 0.1618], ["Si", 0.5, 0.3333, 0.1618], ["Si", 0.6667, 0.6667, 0.1618], ["Si", 0.8333, 0.0, 0.1618], ["Si", 0.6667, 0.1667, 0.1618], ["Si", 0.8333, 0.5, 0.1618], ["Si", 0.0, 0.8333, 0.1618], ["Si", 0.0, 0.3333, 0.1618], ["C", 1.0, 0.5, 0.1752], ["C", 0.1667, 0.8333, 0.1752], ["C", 0.0, 0.0, 0.1752], ["C", 0.1667, 0.3333, 0.1752], ["C", 0.3333, 0.6667, 0.1752], ["C", 0.3333, 0.1667, 0.1752], ["C", 0.5, 0.5, 0.1752], ["C", 0.6667, 0.8333, 0.1752], ["C", 0.5, 1.0, 0.1752], ["C", 0.6667, 0.3333, 0.1752], ["C", 0.8333, 0.6667, 0.1752], ["C", 0.8333, 0.1667, 0.1752], ["Si", 1.0, 0.5, 0.2157], ["Si", 0.1667, 0.8333, 0.2157], ["Si", 0.0, 0.0, 0.2157], ["Si", 0.1667, 0.3333, 0.2157], ["Si", 0.3333, 0.6667, 0.2157], ["Si", 0.3333, 0.1667, 0.2157], ["Si", 0.5, 0.5, 0.2157], ["Si", 0.6667, 0.8333, 0.2157], ["Si", 0.5, 1.0, 0.2157], ["Si", 0.6667, 0.3333, 0.2157], ["Si", 0.8333, 0.6667, 0.2157], ["Si", 0.8333, 0.1667, 0.2157], ["C", 0.1667, 0.6667, 0.2293], ["C", 0.3333, 0.0, 0.2293], ["C", 0.1667, 0.1667, 0.2293], ["C", 0.3333, 0.5, 0.2293], ["C", 0.5, 0.8333, 0.2293], ["C", 0.5, 0.3333, 0.2293], ["C", 0.6667, 0.6667, 0.2293], ["C", 0.8333, 0.0, 0.2293], ["C", 0.6667, 0.1667, 0.2293], ["C", 0.8333, 0.5, 0.2293], ["C", 0.0, 0.8333, 0.2293], ["C", 0.0, 0.3333, 0.2293], ["H", 0.1667, 0.6667, 0.2522], ["H", 0.3333, 0.0, 0.2522], ["H", 0.1667, 0.1667, 0.2522], ["H", 0.3333, 0.5, 0.2522], ["H", 0.5, 0.8333, 0.2522], ["H", 0.5, 0.3333, 0.2522], ["H", 0.6667, 0.6667, 0.2522], ["H", 0.8333, 0.0, 0.2522], ["H", 0.6667, 0.1667, 0.2522], ["H", 0.8333, 0.5, 0.2522], ["H", 0.0, 0.8333, 0.2522], ["H", 0.0, 0.3333, 0.2522], ["Sn", 0.1937, 0.6915, 0.9377], ["O", 0.7455, 0.9749, 0.8598], ["O", 0.5052, 0.1225, 0.9215], ["O", 0.2057, 0.0267, 0.7326], ["P", 0.7441, 0.9113, 0.7084], ["Sn", 0.1769, 0.1754, 0.9405], ["O", 0.8834, 0.4715, 0.8129], ["O", 0.5589, 0.0488, 0.9653], ["O", 0.6144, 0.1781, 0.6836], ["O", 0.5135, 0.5154, 0.6199], ["O", 0.1039, 0.525, 0.8405], ["O", 0.8419, 0.0654, 0.7928], ["O", 0.204, 0.3078, 0.7519], ["O", 0.8396, 0.4911, 0.6661], ["P", 0.5004, 0.981, 0.9056], ["O", 0.5269, 0.0342, 0.8744], ["O", 0.2732, 0.4615, 0.8766], ["O", 0.4388, 0.5033, 0.7736], ["O", 0.3424, 0.1872, 0.6239], ["Sn", 0.7339, 0.0801, 0.8266], ["O", 0.1448, 0.3176, 0.9657], ["O", 0.482, 0.6117, 0.911], ["O", 0.6197, 0.1872, 0.8229], ["O", 0.5358, 0.3715, 0.667], ["O", 0.5039, 0.5359, 0.8396], ["O", 0.4156, 0.2654, 0.8529], ["O", 0.7272, 0.8085, 0.7752], ["P", 0.8363, 0.4952, 0.635], ["O", 0.8189, 0.6659, 0.8598], ["P", 0.6243, 0.1889, 0.9457], ["Sn", 0.6349, 0.6277, 0.7526], ["O", 0.6728, 0.7535, 0.718], ["O", 0.7386, 0.5354, 0.7665], ["O", 0.34, 0.699, 0.9652], ["O", 0.7643, 0.2562, 0.9283], ["O", 0.2028, 0.0447, 0.9137], ["P", 0.0245, 0.2964, 0.6897], ["O", 0.2167, 0.5054, 0.9249], ["O", 0.3528, 0.8503, 0.9113], ["O", 0.9314, 0.2819, 0.7162], ["O", 0.7961, 0.1473, 0.6199], ["O", 0.635, 0.3097, 0.9653], ["O", 0.931, 0.2035, 0.6657], ["P", 0.3296, 0.4833, 0.9073], ["P", 0.9411, 0.4235, 0.8387], ["O", 0.278, 0.3478, 0.8205], ["O", 0.4573, 0.4658, 0.7239], ["P", 0.4105, 0.8134, 0.819], ["O", 0.3224, 0.1693, 0.9655], ["O", 0.189, 0.8062, 0.6234], ["O", 0.6975, 0.0008, 0.7265], ["O", 0.2958, 0.736, 0.6654], ["O", 0.8207, 0.6701, 0.964], ["O", 0.703, 0.9102, 0.6768], ["Sn", 0.8249, 0.0116, 0.643], ["O", 0.3195, 0.3415, 0.9167], ["Sn", 0.3667, 0.3679, 0.6441], ["Sn", 0.6987, 0.3684, 0.7918], ["Sn", 0.073, 0.1119, 0.7337], ["O", 0.3452, 0.9155, 0.8177], ["O", 0.7855, 0.8265, 0.9117], ["O", 0.0239, 0.9856, 0.8748], ["O", 0.9922, 0.987, 0.7682], ["O", 0.9736, 0.4985, 0.6207], ["O", 0.9967, 0.0106, 0.9633], ["O", 0.3664, 0.5308, 0.6682], ["O", 0.9889, 0.1747, 0.9195], ["O", 0.8368, 0.6332, 0.6218], ["O", 0.3292, 0.6728, 0.8013], ["Sn", 0.8141, 0.9921, 0.9372], ["P", 0.1297, 0.9455, 0.8884], ["O", 0.9883, 0.0056, 0.6237], ["Sn", 0.878, 0.5854, 0.8921], ["P", 0.3698, 0.3875, 0.7503], ["Sn", 0.822, 0.8463, 0.8628], ["O", 0.4682, 0.0687, 0.7389], ["O", 0.74, 0.2489, 0.7659], ["P", 0.3186, 0.7893, 0.634], ["O", 0.8482, 0.1627, 0.9667], ["O", 0.8629, 0.4274, 0.866], ["P", 0.2795, 0.5862, 0.684], ["O", 0.5675, 0.9019, 0.8088], ["O", 0.6999, 0.3612, 0.6208], ["O", 0.9123, 0.9794, 0.7081], ["O", 0.1593, 0.8199, 0.9633], ["O", 0.5067, 0.5106, 0.965], ["O", 0.3979, 0.1924, 0.7017], ["O", 0.4551, 0.935, 0.6251], ["Sn", 0.6569, 0.6379, 0.9367], ["O", 0.6268, 0.9686, 0.9164], ["O", 0.6583, 0.3684, 0.7161], ["Sn", 0.9891, 0.35, 0.9375], ["Sn", 0.424, 0.0857, 0.8449], ["O", 0.6782, 0.8326, 0.9644], ["P", 0.4316, 0.3783, 0.8297], ["Sn", 0.3007, 0.5398, 0.8373], ["O", 0.1393, 0.2511, 0.6971], ["Sn", 0.7053, 0.1967, 0.7258], ["O", 0.1882, 0.3415, 0.6232], ["O", 0.3237, 0.6643, 0.6186], ["O", 0.0246, 0.5009, 0.9669], ["O", 0.0122, 0.5393, 0.9153], ["O", 0.5118, 0.3502, 0.8052], ["O", 0.0576, 0.7883, 0.8996], ["P", 0.5647, 0.2895, 0.69], ["O", 0.2398, 0.9627, 0.8656], ["O", 0.4035, 0.2542, 0.7546], ["O", 0.1111, 0.462, 0.6794], ["O", 0.8921, 0.8843, 0.8179], ["P", 0.8631, 0.9334, 0.7896], ["O", 0.7004, 0.5089, 0.9138], ["O", 0.3135, 0.639, 0.7132], ["P", 0.3693, 0.1259, 0.7327], ["O", 0.4018, 0.7536, 0.8498], ["O", 0.9135, 0.2689, 0.8348], ["O", 0.6758, 0.8393, 0.6213]]}, "definitions": "The barrier for holes is the channel's valence edge less the insulator's, and that for electrons is the insulator's conduction edge less the channel's. By our own rule, the glass's valence edge passes over one filled level for every 20 anions, which in oxides usually puts it 0.2 to 0.7 eV under the highest, and with nitrogen can put it further. Its conduction edge passes over up to as many empty levels that are spread over fewer than ten atoms.", "run_times": ["r²SCAN and HSE06 on the channel's crystal (8 atoms): 8 s on 16 vCPUs (Intel Xeon).", "melt, quench and vibrations of the glass with PET-MAD, 6 runs (104 atoms): 1,321 to 2,279 s each on 4 vCPUs (AMD EPYC, Intel Xeon).", "r²SCAN relaxation of the glass in the DFT code, 6 runs (104 atoms): 208 to 545 s each on 16 vCPUs (AMD EPYC, Intel Xeon).", "levels of the glass in the DFT code, once with HSE06 and twice with dielectric-dependent PBE0, 6 runs (104 atoms): 262 to 427 s each on 16 vCPUs (AMD EPYC, Intel Xeon).", "melt and quench of the insulator on the channel with PET-MAD, 10 runs (284 atoms): 820 to 1,860 s each on 16 vCPUs (AMD EPYC, Intel Xeon).", "r²SCAN relaxation of the stack in the DFT code, 10 runs (380 atoms): 217 to 698 s each on 16 vCPUs (AMD EPYC, Intel Xeon)."]}